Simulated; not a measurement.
{"formula": "MgAu3", "space_group": "Cmcm", "property": "Mössbauer parameters", "of": {"nucleus": "197Au"}, "method": {"name": "r²SCAN", "program": "dft", "known_error": "Those of linear gold(I) were 11 to 38% too small, and those of square-planar gold(III) up to 1.9 mm/s off, most of all where the measured one is near zero."}, "notes": ["Spin–orbit coupling is left out, which can move the gradients at and beside Au. In our tests it moved some heavy elements' by next to nothing, and Bi's in Bi₂Se₃ by over half.", "Where the asymmetry is near 1, the signs and Vzz's axis say little."], "caution": "Some of these results are doubtful; see the notes after them.", "structure": {"cell": {"a": 5.793, "b": 20.076, "c": 9.493}, "sites": [["Mg", "4c", 0, 0.0404, 0.25], ["Mg", "4c", 0, 0.7934, 0.25], ["Mg", "8f", 0, 0.3762, 0.0011], ["Au", "4c", 0, 0.2917, 0.25], ["Au", "4c", 0, 0.5442, 0.25], ["Au", "8d", 0.25, 0.25, 0], ["Au", "8e", 0.2482, 0, 0], ["Au", "8f", 0, 0.1259, 0.0016], ["Au", "8g", 0.2524, 0.1667, 0.25], ["Au", "8g", 0.25, 0.4163, 0.25]], "relaxed_in": "r²SCAN", "starting_structure": "a measured one from the Crystallography Open Database"}, "values": {"sites": {"Au1": {"isomer_shift_mm_per_s": null, "quadrupole_splitting_mm_per_s": 0.69, "Vzz_1e21_V_per_m2": 5.86, "asymmetry": 0.81, "Vzz_axis": "along a (towards a neighbouring Mg)"}, "Au2": {"isomer_shift_mm_per_s": null, "quadrupole_splitting_mm_per_s": -0.95, "Vzz_1e21_V_per_m2": -8.31, "asymmetry": 0.71, "Vzz_axis": "along b"}, "Au3": {"isomer_shift_mm_per_s": null, "quadrupole_splitting_mm_per_s": -1.23, "Vzz_1e21_V_per_m2": -11.6, "asymmetry": 0.11, "Vzz_axis": "at 44° to its shortest bond (to Au)"}, "Au4": {"isomer_shift_mm_per_s": null, "quadrupole_splitting_mm_per_s": 0.6, "Vzz_1e21_V_per_m2": 5.58, "asymmetry": 0.31, "Vzz_axis": "at 90° to its shortest bond (to Au)"}, "Au5": {"isomer_shift_mm_per_s": null, "quadrupole_splitting_mm_per_s": -1.24, "Vzz_1e21_V_per_m2": -11.7, "asymmetry": 0.12, "Vzz_axis": "at 45° to its shortest bond (to Au)"}, "Au6": {"isomer_shift_mm_per_s": null, "quadrupole_splitting_mm_per_s": 0.84, "Vzz_1e21_V_per_m2": 6.95, "asymmetry": 0.94, "Vzz_axis": "towards a neighbouring Mg"}, "Au7": {"isomer_shift_mm_per_s": null, "quadrupole_splitting_mm_per_s": -0.28, "Vzz_1e21_V_per_m2": -2.48, "asymmetry": 0.58, "Vzz_axis": "along a (towards a neighbouring Au)"}}}, "ground_state": {"method": "r²SCAN", "program": "dft", "energy_above_hull_meV_per_atom": 0, "magnetic_order": "none"}, "notes_on_the_results": {"notes": ["The parameters are for atoms at rest. Velocities are for the γ ray of 77.3 keV. The splitting has the sign of eQVzz, for the ground level's tabulated quadrupole moment Q of +547 mb (Stone, IAEA, INDC(NDS)-0833, 2021). A site's number counts its element's sites in the structure's order.", "At Au1 the isomer shift comes out as +1.21 mm/s.", "At Au2 the isomer shift comes out as +1.12 mm/s.", "At Au3 the isomer shift comes out as +1.38 mm/s.", "At Au4 the isomer shift comes out as +1.31 mm/s.", "At Au4, a coarser mesh of k-points changes the quadrupole splitting by 0.03 mm/s.", "At Au5 the isomer shift comes out as +1.17 mm/s.", "At Au6 the isomer shift comes out as +1.21 mm/s.", "At Au7 the isomer shift comes out as +1.06 mm/s.", "At Au7, a coarser mesh of k-points changes the quadrupole splitting by 0.05 mm/s.", "By Löwdin's projections in the DFT code, Au2's d orbitals hold 9.80 electrons, and dxy + dx²−y² − (dxz + dyz)/2 − dz² is +0.01, with z along the axis of Vzz; Au3's d orbitals hold 9.79 electrons, and dxy + dx²−y² − (dxz + dyz)/2 − dz² is +0.02, with z along the axis of Vzz; Au5's d orbitals hold 9.79 electrons, and dxy + dx²−y² − (dxz + dyz)/2 − dz² is +0.02, with z along the axis of Vzz. These counts move charge from anions to cations, so they compare only between sites with like neighbours, and to about 0.03 electron. A positive imbalance makes Vzz more positive, but uneven p orbitals, which aren't counted, often outweigh it.", "The isomer shift is against a source in Pt, from the density at the nucleus by a straight line that is fitted to the measured shifts of 12 sites. It misses those by nearly a fifth of their range, so the shift isn't given as a value."]}, "run_times": {"this_property": ["r²SCAN single point with electric field gradients (32 atoms, 192 k-points): 78 s on 16 vCPUs (Intel Xeon).", "r²SCAN single point with electric field gradients on a coarser k-mesh as a check (32 atoms, 120 k-points): 2.2 min on 4 vCPUs (Intel Xeon).", "r²SCAN single point (32 atoms, 162 k-points): 44 s on 16 vCPUs (AMD EPYC).", "Together these used 42 vCPU-minutes."]}}